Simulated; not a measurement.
{"property": "migration barrier of a dopant or an impurity", "host": "SiO2", "host_structure": "α-quartz", "guest": "Cu", "defect": "interstitial Cu", "charge": 1, "unpaired_electrons": 0, "choice_of_charge": "A rough first look in r²SCAN tried the charges +2, +1 and 0. This one was taken as the lowest of those over part of the gap. It needn't be the stable one at a given Fermi level.", "definition": "The highest point of the lowest path that was found on which the guest can travel without end in at least one direction, counted from the defect's lowest form (a form is a relaxed local minimum), at a fixed charge and spin. As for diffusion in equilibrium, the path needn't pass through that form, though a guest that starts there has to get out of it first. The guest may take a host atom's site while that atom stays beside it (within 3.3 Å for the lowest form, unless the path has a lower one, and about 4.7 Å on the way, or 0.3 Å more in the larger cell). It leaves out the energy to form the defect, and any trapping at others.", "method": "Plane-wave PAW DFT in our DFT code, on the host's r²SCAN lattice, with the supercell fixed and all atoms free. Forms were relaxed from many starts and joined by climbing-image elastic bands, in r²SCAN at 420 eV, in 72 sites with one mean-value k-point. The search then went on from its low forms and hops in 243 sites with the Γ point. In all it took 55 relaxations and 11 bands in r²SCAN. r²SCAN's barrier is from single points on the deciding structures, at 520 eV with one mean-value k-point. HSE06's adds to each of those the change from r²SCAN to HSE06 in the 72-site cell, where both relaxed the forms and the bands. HSE06 had no search of its own. The barrier has no spin polarisation. Single points at 420 eV, with the searches' k-points, then tested the lowest form and the highest saddle against r²SCAN's triplet and, if that lay under 2.5 eV above, against a start with opposite spins. Warnings about magnetism can come from those. A charged cell has a uniform background, and no correction, which would nearly cancel in a barrier. There is no zero-point, thermal, spin–orbit or added dispersion term.", "known_errors": "Against measured barriers of interstitials, r²SCAN missed 13 in covalent semiconductors, mostly silicon, by 0.11 eV on average (at worst 0.75 too low); 5 of H, Li and He in TiO₂, SnO₂ and In₂O₃ by 0.42 eV on average (at worst 1.15 too low); and 10 loosely measured ones, most in nitrides, by 0.43 eV on average (at worst 1.15 too low). HSE06 did about as well. None was of a halogen or in HfO₂, ZrO₂ or Al₂O₃, and a measured barrier can include trapping or be along a harder direction. The search can miss a lower form or path. A second one, with other random starts and twice the effort, moved 3 of 97 barriers by over 0.1 eV. VASP, on the same structures, came within 0.02 eV of 18 r²SCAN barriers of closed-shell defects in hosts with a gap, on average, and 0.11 at worst.", "migration_barrier_eV": {"r2SCAN": 0.07, "HSE06": 0.03}, "r2SCAN_barrier_is_for_travel": "along [0 0 1]", "directions": {"about": "These are r²SCAN's as relaxed, and those by extent count from form A. Directions and planes are in the conventional cell, and stand for their equivalents, which together may span more dimensions than one path does. All but the lowest had a lighter search, and so are upper bounds.", "r2SCAN_barriers_by_extent_of_travel_eV": {"along [0 0 1]": 0.07, "in all three dimensions": 0.67}}, "path": {"about": "Structures and energies here are r²SCAN's as relaxed, before the final single points, and energies count from form A. A letter stands for all of a form's copies by symmetry, and a hop may be taken either way. Up to five of the lowest forms are listed, with those on the path. Other atoms than those named may lie well off their sites.", "forms": {"A": {"r2SCAN_energy_eV": 0.0, "is": "Cu between the sites. Nearest to the guest are 2 O at 1.90 Å."}}, "hops": [{"hop": 1, "between": ["A", "A"], "largest_moves": "Cu by 1.9 Å", "r2SCAN_energies_along_it_eV": [0.0, 0.04, 0.07, 0.04, 0.0], "is_the_highest": true}], "a_sequence_of_hops_that_repeats": [1], "at_the_highest_saddle": "Nearest to the guest are 4 O at 2.07 to 2.09 Å."}, "r2SCAN_as_relaxed_by_sites_in_the_supercell_eV": {"72": 0.08, "243": 0.07, "72, for the larger cell's form and saddle": 0.08}, "structures": {"about": "The cells are the host's r²SCAN ones. The atoms are those within 4.5 Å of the guest, in Å from it, as r²SCAN relaxed them. The saddle needn't lie beside the lowest form.", "space_group": "P3_221 (154)", "conventional_cell_ang": [[4.921, 0.0, 0.0], [-2.46, 4.262, 0.0], [0.0, 0.0, 5.416]], "supercell_ang": [[-7.381, 12.785, 0.0], [-7.381, -12.785, 0.0], [0.0, 8.523, 16.249]], "lowest_form": ["Cu 0.00 0.00 0.00", "O -0.06 1.88 0.22", "O -0.06 -1.88 -0.22", "O -1.98 0.70 1.53", "O -1.98 -0.70 -1.53", "O 1.07 1.20 -2.04", "O 1.07 -1.20 2.04", "Si 1.03 2.40 -0.94", "Si 1.03 -2.40 0.94", "Si -1.55 2.13 0.92", "Si -1.55 -2.13 -0.92", "O 2.87 0.61 1.50", "O 2.87 -0.61 -1.50", "Si 1.99 0.02 -2.71", "Si 1.99 -0.02 2.71", "O 2.44 2.58 -0.22", "O 2.44 -2.58 0.22", "O -2.52 2.59 -0.26", "O -2.52 -2.59 0.26", "O 1.02 1.10 3.33", "O 1.02 -1.10 -3.33", "Si -2.92 0.03 2.70", "Si -2.92 -0.03 -2.69", "O -1.44 -3.21 -2.09", "O -1.44 3.21 2.09", "Si 3.45 -2.01 -0.92", "Si 3.45 2.01 0.92", "O 0.49 3.75 -1.58", "O 0.49 -3.75 1.58", "O -1.96 0.61 -3.82", "O -1.96 -0.61 3.82", "O -3.83 -1.11 2.01", "O -3.83 1.11 -2.01"], "highest_saddle": ["Cu 0.00 0.00 0.00", "O -1.77 -0.86 -0.64", "O 0.14 -1.96 0.65", "O 1.39 1.10 -1.11", "O 0.26 1.75 1.12", "Si -1.33 -2.30 0.00", "Si 1.34 2.32 0.00", "Si 2.31 -0.07 -1.82", "Si -1.22 1.97 1.83", "O 1.31 -1.18 -2.42", "O -1.68 0.54 2.43", "Si -2.70 -0.13 -1.81", "Si 1.23 -2.40 1.81", "O 3.21 -0.70 -0.65", "O -2.21 2.44 0.65", "O -1.69 0.50 -2.89", "O 1.27 -1.21 2.90", "O -1.22 -3.36 -1.18", "O -2.30 -2.74 1.18", "O 0.79 3.65 -0.68", "O 2.76 2.51 0.69", "O -3.58 1.00 -1.10", "O 2.65 -2.60 1.11", "O -1.11 2.99 -2.40", "O 3.15 0.53 2.41", "Si -1.20 1.89 -3.58", "Si 2.23 -0.09 3.58", "Si 3.71 -2.10 -0.01", "Si -3.68 2.16 0.02", "O 3.20 0.55 -2.99", "O -1.13 3.05 3.00", "Si 1.25 -2.32 -3.59", "Si -2.64 -0.08 3.60"]}, "warnings_in_any_run_including_those_set_aside": {"cutoff_below_recommended": "The cutoff of 420 eV is below the recommended 500 eV."}, "run_times": ["a first look at one charge, with several r²SCAN relaxations side by side, in our DFT code (73 atoms): 160 s on 16 vCPUs (AMD EPYC).", "a stretch of the search, which is many r²SCAN relaxations and elastic bands, in our DFT code, 2 runs (73 to 244 atoms): 651 to 661 s each on 16 vCPUs (AMD EPYC).", "r²SCAN single point, in our DFT code, 2 runs (73 atoms): 14 to 18 s each on 16 vCPUs (AMD EPYC).", "r²SCAN single point, at the higher cutoff and on the finer mesh, in our DFT code, 2 runs (244 atoms): 51 to 55 s each on 16 vCPUs (AMD EPYC).", "relaxations in r²SCAN and then in HSE06, in our DFT code (73 atoms): 48 s on 16 vCPUs (AMD EPYC).", "elastic bands in r²SCAN and then in HSE06, with their ends' relaxations, in our DFT code (73 atoms): 278 s on 16 vCPUs (AMD EPYC).", "HSE06 single point, in our DFT code (73 atoms): 31 s on 16 vCPUs (AMD EPYC).", "r²SCAN single points that test a closed shell against spin-polarised states, in our DFT code, 3 runs (73 to 244 atoms): 42 to 155 s each on 16 vCPUs (AMD EPYC)."]}